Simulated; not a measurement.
{"formula": "CsAuSnS3", "space_group": "C2/m", "property": "effective masses", "method": {"name": "r²SCAN+rVV10 without spin–orbit coupling or phonons, as the bare bands' conductivity masses, averaged over each edge's carriers at 300 K", "program": "The DFT code and BoltzTraP2 26.3.1", "known_error": "In our tests against HSE06 with spin–orbit coupling, r²SCAN's mean masses were 8% off for the electrons of 12 semiconductors and 13% off for the holes of nine, which were mostly too light."}, "notes": ["A carrier's mass is the harmonic mean over directions.", "The distance to the next band is the least at one k-point, among the states within 0.1 eV of the edge.", "Spin–orbit coupling on its heavy atoms can change the masses markedly.", "Coordinates of k are in the reciprocal axes of the conventional cell.", "The remaining notes are on the crystal's structure and ground state.", "The gap in r²SCAN+rVV10 is typically 20 to 30% too narrow, by our tests."], "values": {"electron_mass_mₑ": 0.48, "electron_masses_by_direction_mₑ": {"along b": 0.24, "at 10° from c": 0.65, "at 10° from the normal to the bc plane": 2.2}, "electron_density_of_states_mass_mₑ": 0.84, "effective_density_of_conduction_states_at_300_K_per_cm3": 1.9e+19, "conduction_bottom_at": "zone-boundary point k = (0, 0, 0.5)", "distance_to_the_next_conduction_band_eV": 0.09, "hole_mass_mₑ": 1.1, "hole_masses_by_direction_mₑ": {"along b": 0.48, "at 22° from [101]": 2.4, "at 11° from [10−1]": 6.0}, "hole_density_of_states_mass_mₑ": 2.4, "effective_density_of_valence_states_at_300_K_per_cm3": 9.3e+19, "valence_top_at": "near k = (0.07, 0, −0.14)", "distance_to_the_next_valence_band_eV": 0.01}, "structure": {"cell": {"a": 13.696, "b": 7.508, "c": 7.73, "beta": 114.17}, "sites": [["Cs", "4i", 0.1599, 0, 0.7631], ["Au", "4g", 0, 0.2204, 0], ["Sn", "4i", 0.4221, 0, 0.6178], ["S", "4i", 0.3827, 0, 0.2772], ["S", "8j", 0.1348, 0.2251, 0.3002]], "relaxed_in": "r²SCAN+rVV10", "starting_structure": "a calculated one from the Alexandria database"}, "ground_state": {"method": "r²SCAN+rVV10", "program": "dft", "energy_above_hull_meV_per_atom": 23, "magnetic_order": "none"}, "run_times": {"this_property": ["r²SCAN+rVV10 single point with band energies, 6 runs (12 atoms, 3×3×3 k-mesh): from 9 s (bands at 50 k-points) to 35 s (bands at 267 k-points) on 16 vCPUs, summing to 1.8 min.", "r²SCAN+rVV10 single point with band energies (12 atoms, 3×3×3 k-mesh, bands at 2 k-points): 12 s on 4 vCPUs (AMD EPYC).", "BoltzTraP2, band interpolation and Boltzmann transport (12 atoms, 6 bands, 806 irreducible k-points): 27 s on 4 vCPUs (AMD EPYC).", "Together these used 32 vCPU-minutes."]}}